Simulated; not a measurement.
{"formula": "La5Zn4", "space_group": "C2/m", "property": "electric field gradients and quadrupole couplings", "method": {"name": "r²SCAN", "program": "dft", "known_error": "These runs use the DFT code's usual PAW data, as the ground state did."}, "notes": ["The gradients are for atoms at rest. Vzz is the tensor's principal value of largest size. A coupling is the size of eQVzz/h, for the isotope's tabulated quadrupole moment Q (Stone, IAEA, INDC(NDS)-0833, 2021). A site's number counts its element's sites in the structure's order.", "The gradients are those of the magnetic state, whose order, uneven filling of the orbitals or slight distortion can give a site a gradient or an asymmetry that the structure's symmetry forbids. Where it makes a site's atoms differ, the largest is given. An NQR line leaves out the hyperfine field of that order, which would split it."], "caution": "Some of these results are doubtful; see the notes after them.", "values": {"sites": {"La1": {"Vzz_1e21_V_per_m2": 11.9, "asymmetry": 0.8, "Vzz_axis": "at 88° to its shortest bond (to Zn)", "isotope": "139La", "quadrupole_coupling_size_MHz": 59.2, "highest_NQR_line_MHz": 11.8}, "La2": {"Vzz_1e21_V_per_m2": -4.04, "asymmetry": 0.92, "Vzz_axis": "at 65° to its shortest bond (to Zn)", "isotope": "139La", "quadrupole_coupling_size_MHz": 20.1, "highest_NQR_line_MHz": 3.93}, "La3": {"Vzz_1e21_V_per_m2": -2.1, "asymmetry": 0.8, "Vzz_axis": "at 70° to its shortest bond (to Zn)", "isotope": "139La", "quadrupole_coupling_size_MHz": 10.4, "highest_NQR_line_MHz": 2.09}, "Zn1": {"Vzz_1e21_V_per_m2": 6.68, "asymmetry": 0.04, "isotope": "67Zn", "quadrupole_coupling_size_MHz": 19.7, "highest_NQR_line_MHz": 5.91}, "Zn2": {"Vzz_1e21_V_per_m2": 4.73, "asymmetry": 0.17, "isotope": "67Zn", "quadrupole_coupling_size_MHz": 14.0, "highest_NQR_line_MHz": 4.16}}}, "structure": {"cell": {"a": 12.639, "b": 3.956, "c": 11.078, "beta": 110.31}, "sites": [["La", "2a", 0, 0, 0], ["La", "4i", 0.1235, 0, 0.3882], ["La", "4i", 0.2395, 0, 0.8309], ["Zn", "4i", 0.4072, 0, 0.3984], ["Zn", "4i", 0.457, 0, 0.1875]], "relaxed_in": "r²SCAN", "starting_structure": "a calculated one from the Alexandria database"}, "ground_state": {"method": "r²SCAN", "program": "dft", "energy_above_hull_meV_per_atom": 67, "magnetic_order": "antiferromagnetic"}, "notes_on_the_results": {"notes": ["At Zn1 and Zn2, a coarser mesh of k-points may change the gradient by up to a quarter, or by 0.04 × 10²¹ V/m² where it is small.", "Where the asymmetry is near 1, Vzz's sign and axis say little.", "The remaining notes are on the crystal's structure and ground state.", "DFT often gives a metal weak moments that the real one lacks, so this one's may not be real.", "In its magnetic order, a distortion strains the crystal by up to 0.2% and shifts atoms by up to 0.01 Å, which is averaged out in the structure that is given."]}, "run_times": {"this_property": ["r²SCAN single point with electric field gradients (18 atoms, 400 k-points, spin-polarised): 6.4 min on 16 vCPUs (Intel Xeon).", "r²SCAN single point with electric field gradients on a coarser k-mesh as a check (18 atoms, 192 k-points, spin-polarised): 6.2 min on 16 vCPUs (Intel Xeon).", "Together these used 3.4 vCPU-hours."]}}